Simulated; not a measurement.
{"what": "Modifying a surface, as before an etch: O replaced by 2 F, on bare monoclinic WO₃(001)", "coverage": "2 exchanges in the cell, which is 1.8 per nm², or 1 for each (1×1) cell of the unreconstructed face", "series": "The coverage changes, through 1, 2, 3, 4 and 6 in the cell.", "method": "Plane-wave PAW DFT in our DFT code, with a smooth cutoff centred on 570 eV, a Γ-centred 2×2 mesh, a dipole correction, and Gaussian smearing of 0.02 eV, extrapolated to zero. Slabs and gases were relaxed in r²SCAN+rVV10. RPBE, rev-vdW-DF2 and HSE06 are single points on the r²SCAN+rVV10 structures and lattice, and of those only rev-vdW-DF2 has dispersion. The cell keeps the untreated lattice, so a modified layer can be strained. Energies have no zero-point, thermal or spin–orbit terms, and none is a barrier. Each slab's energy had a search for lower electronic states, spin-polarised ones included (a lighter one in HSE06). Each gas is the lowest of a few shapes, in each functional's own lowest spin, which needn't be the measured ground state.", "starting_surface": "W₃₂O₉₆, over 108.5 Å². The slab was cut from the bulk crystal, with 4 layers of octahedra, of which the lowest 2 are held. Half of the outer W keep their upright O. Its back is bare and relaxed. The crystal's relaxed lattice is up to 2.5% from the measured one (Acta Cryst. B 25, 1420), and the slab's W planes lie 3 to 4% further apart than in that relaxed crystal.", "search": "Basin hopping with short anneals, on the learned potentials PET-MAD-XS and PET-MAD-S (1.6), which have no spin, tried 5,652 structures, with the added atoms on the surface, in its bonds and beneath it. From the lowest, 200 more were tried on another learned potential. The lowest structures with other added elements were also tried here, first on a learned potential. The structure shown was missed by this coverage's own search, and made from the lowest with another element in the added one's place. The surface's own atoms could move, but none was added or lost beyond the exchange, which fixes only the net composition. A structure didn't count if a molecule had come off, if two like added atoms had bonded, if one lay among the held atoms, or if it stood over 6 Å above the starting top. DFT calculated 21 of them and relaxed 21, with PET-MAD-S choosing the optimiser's steps. The lowest in this cell needn't be the real surface's form, nor one that it can reach.", "known_errors": "This surface's values haven't been checked against measurements. On elemental metals, r²SCAN+rVV10 overbound 14 measured adatoms by a mean 12% of their bonds (0.41 eV), and RPBE erred by 5%. Against nine measured enthalpies of reactions among main-group gases, the bare electronic energies were off by a mean 2% (0.16 eV) in r²SCAN+rVV10, 8% in RPBE, 5% in rev-vdW-DF2 and 2% in HSE06. Against four of tungsten's fluorides, which also lack spin–orbit coupling, r²SCAN+rVV10 overbound by a mean 7% (0.9 eV). Removal energies haven't been checked against measurements, and aren't etch rates. They can jump by several eV between coverages, with how well the hole heals. Of about 1,600 whose remaining atoms another calculation also reached, a fifth were over 10% lower with the rest in its lowest known form. RPBE's removal energies can be far below the others'. In one test each on Si, TiN and HfO₂, relaxing the slabs in RPBE at its own volume raised them by 1, 5 and 19% (up to 0.65 eV), which closed under a fifth of that difference. A second search, twice as hard and from another seed, ended over 0.05 eV a cell above or below the first in 3 of 78 plain overlayers, and in 33 of 76 rebuilt layers. Those 33 differed by a median 3% of the mean reaction energy (0.04 eV), and four by over 10%. On the same structures and one k-point, VASP differed from our DFT code by a mean 0.7% in both 173 reaction energies (0.01 eV) and 100 removal energies (0.03 eV).", "lowest_structure_in_r²SCAN+rVV10": "The added atoms lie on the surface, and break none of its back bonds.", "reaction_energies_eV (negative is downhill)": [{"reaction": "O(surface) + 2 HF(g) → 2 F(surface) + H₂O(g)", "mean_from_the_starting_surface": {"r²SCAN+rVV10": -0.95, "RPBE": -0.09, "rev-vdW-DF2": -0.7, "HSE06": -0.47}, "methods_on_its_sign": "they agree", "mean_from_1_to_2_in_the_cell": {"r²SCAN+rVV10": -0.95, "RPBE": 0.21, "rev-vdW-DF2": -0.68, "HSE06": -0.33}}, {"reaction": "O(surface) + F₂(g) → 2 F(surface) + 1/2 O₂(g)", "mean_from_the_starting_surface": {"r²SCAN+rVV10": -4.09, "RPBE": -3.13, "rev-vdW-DF2": -3.7, "HSE06": -3.67}, "methods_on_its_sign": "they agree"}], "taking_off_an_atom": {"about": "The energy to take one atom of the surface into the gas, alone or with ligands from within 5 Å. PET-MAD-S ranked up to 12 unlike atoms that have enough within that reach, mostly with only their own and the nearest others, and DFT relaxed what the easiest of those left behind. That had no further search, so each value is an upper bound on its reaction's energy in this cell. A lone atom was taken from a modified site. Bonds and moves are net changes, since a like atom can drop into the hole. Only these products were tried.", "from_this_surface": [{"leaves_as": "WO₂F₂(g)", "its_unpaired_electrons_in_r²SCAN+rVV10": 0, "energy_eV": {"r²SCAN+rVV10": 3.94, "RPBE": 0.74, "rev-vdW-DF2": 3.24, "HSE06": 2.41}, "methods_on_the_sign": "they agree", "bonds_cut": {"W–O": 5, "W–F": 1}, "its_ligands": "It had 3 of its 4 ligands, and took 1 from other atoms.", "atoms_tried": 8, "largest_move_of_the_rest_Å": 1.83}]}, "the_modified_layer": {"about": "All in r²SCAN+rVV10, as means over each group. For the surface's own atoms, two numbers are the values before and after the modification. Bonds are judged by distance. A back bond joins two of the starting surface's atoms, other than H and terminal groups, and counts as broken once it's 25% longer or another atom has gone into it. ICOHP (more negative for a stronger covalent bond, and not a bond energy) and the bond order ICOBI come from our DFT code's own, still provisional projection, and compare only between bonds of the same elements. Bader's charges are left out where their basins are in doubt. Löwdin's depend on the projection, and show only trends.", "added_atoms": [{"atoms": "4 F, bonded to 1 W", "height_over_those_Å": 1.82, "Bader_charge_e": -0.61, "Löwdin_charge_e": -0.4, "F–W": {"length_Å": 1.866, "ICOHP_eV": -6.49, "ICOBI": 0.75}}], "lowest_and_highest_added_atom_over_the_starting_top_Å": [-0.54, -0.22], "mean_distance_to_the_nearest_like_added_atom_Å": {"F": 3.61}, "the_surface's_atoms": [{"atoms": "4 W, bonded to 1 F of the added atoms", "rise_Å": -0.17, "Bader_charge_e": [3.12, 3.23], "change_of_Löwdin_charge_e": 0.06, "back_bonds_an_atom": {"before": 5.0, "kept": 5.0}, "kept_back_bonds": {"to": "O", "length_Å": [1.929, 1.916], "ICOHP_eV": [-6.62, -6.84], "ICOBI": [0.837, 0.875]}}], "broken_back_bonds_in_the_cell": 0}, "levels_eV": {"about": "The edges are the highest filled and lowest empty levels on the mesh, from the vacuum over the top face. The whole slab's are often states of its untreated back, so the upper half's take only levels with a third or more of their weight above about the starting slab's middle, and can jump by 1 eV or more as a level crosses that share. They are a thin slab's, which may be surface states, and aren't the bulk's ionisation energy or electron affinity.", "edges": {"r²SCAN+rVV10": {"before": {"whole_slab": [-8.25, -6.91], "upper_half": [-8.25, -6.83]}, "after": {"whole_slab": [-8.94, -7.6], "upper_half": [-8.94, -6.91]}}, "HSE06": {"before": {"whole_slab": [-9.0, -6.79], "upper_half": [-9.0, -6.71]}, "after": {"whole_slab": [-9.75, -7.54], "upper_half": [-9.75, -6.82]}}}, "rise_of_the_vacuum_level_over_the_held_atoms'_potential": {"r²SCAN+rVV10": 0.68, "RPBE": 0.65, "rev-vdW-DF2": 0.65, "HSE06": 0.74}}, "other_structures": {"others_that_r²SCAN+rVV10_relaxed_to_within_0.01_to_0.2_eV_a_cell": 11, "some_with_other_sites_or_bonds (which needn't be the next lowest)": [{"r²SCAN+rVV10_energy_above_this_one_eV_a_cell": 0.04, "added_atoms": "2 F bonded to 1 W; 2 F bonded to 2 W, with at least one of those over 0.6 Å above it. Broken bonds of the surface's own: 0."}]}, "structure": {"about": "Relaxed in r²SCAN+rVV10, in Cartesian Å, and without its 100 deepest atoms.", "cell": [[10.416, 0.0, 0.0], [-0.042, 10.416, 0.0], [0.0, 0.0, 35.0]], "added": ["F 6.53 8.65 17.62", "F 6.90 3.08 17.57", "F 9.74 6.15 17.34", "F 9.46 1.29 17.30"], "others": ["O 1.62 8.33 17.75", "O 1.32 3.45 17.70", "O 2.84 10.22 16.16", "W 1.80 8.68 16.11", "W 1.77 3.51 16.08", "O 3.23 2.34 16.06", "O 2.81 5.06 16.05", "O 5.35 4.61 15.99", "O 7.98 5.01 15.92", "O 7.91 10.26 15.87", "O 0.18 9.76 15.87", "O 8.37 7.65 15.84", "W 6.98 8.75 15.84", "W 7.03 3.52 15.79", "O 3.23 7.55 15.68", "O 5.30 9.83 15.53", "O 5.76 7.18 15.50", "W 9.71 0.85 15.48", "W 9.68 6.09 15.45", "O 5.71 2.02 15.42", "O 0.23 4.55 15.41", "O 0.69 1.99 15.38", "O 8.37 2.44 15.37", "W 4.36 6.02 15.36", "W 4.28 0.89 15.34", "O 0.63 7.26 15.34"]}, "run_times": ["r²SCAN+rVV10 relaxation of the starting surface in our DFT code, with other functionals' single points (128 atoms): 674 s on 16 vCPUs (AMD EPYC).", "r²SCAN+rVV10 relaxations of a gas in our DFT code, with other functionals' single points, 5 runs (2 to 5 atoms): 143 to 1,851 s each on 8 vCPUs (AMD EPYC, Intel Xeon).", "relaxations with the treatment undone, on the learned potential PET-MAD-S (1.6): 122 s on 16 vCPUs (Intel Xeon 6975P-C).", "HSE06 single points in our DFT code, from r²SCAN+rVV10's states, 2 runs (128 to 130 atoms): 51 to 84 s each on one H100.", "basin hopping on the learned potentials PET-MAD-XS and PET-MAD-S (1.6), 2 runs (130 atoms): 1,393 to 2,098 s each on 16 vCPUs (AMD EPYC, Intel Xeon).", "random changes to structures, with no calculation: 10 s on 4 vCPUs (Intel Xeon).", "relaxations with a learned potential, and not DFT, 3 runs (130 atoms): 2 to 24 s each on one shared H100.", "r²SCAN+rVV10 relaxations of a coverage's candidates in our DFT code, with other functionals' single points, 2 runs (130 atoms): 1,127 to 4,940 s each on 16 vCPUs (AMD EPYC, Intel Xeon 6975P-C).", "r²SCAN+rVV10 relaxations of the surfaces that products leave behind, in our DFT code, with other functionals' single points (125 atoms): 1,436 s on 16 vCPUs (Intel Xeon 6975P-C)."]}